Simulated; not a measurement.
{"formula": "Y8Si11", "space_group": "Imm2", "property": "dilute substitutional solute", "of": {"solute": "Au"}, "method": {"name": "r²SCAN supercell, relaxed in a fixed cell and corrected for its strain", "program": "dft", "known_error": "In pure non-magnetic metals, plain r²SCAN missed 22 measured heats of solution by 0.13 eV on average and up to 0.5, 32 changes of volume by 0.6 Å³ and up to 3.8, with transition metals' the worst, and 18 bindings with a vacancy by 0.07 eV and up to 0.2, and all three heats at saturation were 0.3 to 0.7 eV too high; no compound was checked."}, "notes": ["An element's sites are numbered in the order in which the structure lists them."], "values": {"replaces": "Si", "site": ["Si", "4d", 0, 0.2968, 0.5587], "heat_of_solution_from_its_element_eV": -0.96, "chemical_potential_of_the_replaced_atom_for_that_heat_from_its_element_eV": -0.2, "heat_of_solution_at_saturation_eV": 0.32, "change_of_volume_Å3_per_solute_atom": 9.9}, "structure": {"cell": {"a": 4.233, "b": 7.671, "c": 24.01}, "sites": [["Y", "2a", 0, 0, 0], ["Y", "2a", 0, 0, 0.2731], ["Y", "2b", 0, 0.5, 0.0046], ["Y", "2b", 0, 0.5, 0.2754], ["Y", "4d", 0, 0.2503, 0.8717], ["Y", "4d", 0, 0.2565, 0.1437], ["Si", "2a", 0, 0, 0.3973], ["Si", "2a", 0, 0, 0.5912], ["Si", "2a", 0, 0, 0.6893], ["Si", "2b", 0, 0.5, 0.3993], ["Si", "2b", 0, 0.5, 0.6805], ["Si", "4d", 0, 0.247, 0.4595], ["Si", "4d", 0, 0.256, 0.747], ["Si", "4d", 0, 0.2968, 0.5587]], "relaxed_in": "r²SCAN", "starting_structure": "a calculated one from the Open Quantum Materials Database"}, "ground_state": {"method": "r²SCAN", "program": "dft", "energy_above_hull_meV_per_atom": 4, "magnetic_order": "none"}, "notes_on_the_results": {"notes": ["One atom of Au took the place of one of Si or Y in a supercell of 76 atoms that repeats every 11.4 Å, and the atoms were relaxed in the fixed cell. Each of 14 unlike sites was calculated.", "Its heat of solution on Si8 is −0.96 eV, counted from fcc Au (space group Fm-3m), so dissolving it gives off heat. That is for the growth of the host that favours the solute most, with a chemical potential, counted from the element at 0 K, of −0.20 eV for Si, in equilibrium with solid Y₃Si₅ from our own calculations and solid YSi from the Materials Project. The heat would be −0.75 eV on Si2, −0.66 eV on Si6, −0.65 eV on Si5, −0.60 eV on Si3, −0.32 eV on Si1, −0.29 eV on Si4, −0.18 eV on Si7, 0.84 eV on Y5, 0.95 eV on Y4, 0.96 eV on Y2, 1.02 eV on Y1, 1.14 eV on Y6 and 1.28 eV on Y3, in the growth that favours each. At saturation the heat on Si8 is 0.32 eV, with chemical potentials, counted from the elements at 0 K, of −1.28 eV for Au and −0.20 eV for Si, in equilibrium with solid Y₃Si₅ from our own calculations, solid YSi from the Materials Project and solid Y₂AuSi₃ from OQMD. That heat depends on how stable solid Y₃Si₅ and solid Y₂AuSi₃ really are, for which only a predicted structure was used. The higher the heat at saturation, the less dissolves.", "With the Au on Si8, relaxing moves the nearest atoms: 2 Si by 0.14 Å outwards. The Au ends 0.33 Å off the site, and as nearest neighbours has 3 Si at 2.36 to 2.42 Å. By the cell's stress and the host's bulk modulus, each atom of Au would swell the crystal by 9.9 Å³, or 48% of a mean atom's volume. For the fixed cell's strain, 0.01 eV has been taken off its energy there. This state has no moments, and no run started with one on the solute.", "On Si2 the Au would change the volume by +7.9 Å³, and has 3 Si at 2.40 to 2.44 Å. On Si6 it would change the volume by +8.7 Å³, and has 3 Si at 2.42 to 2.49 Å. On Si5 it would change the volume by +9.6 Å³, and has 3 Si at 2.42 to 2.47 Å. On Si3 it would change the volume by +10.7 Å³, and has 3 Si at 2.36 to 2.45 Å. On Y5 it would change the volume by −2.9 Å³, ends 1.01 Å off the site, and has 3 Si at 2.56 to 2.64 Å and 2 Y at 3.01 Å.", "No site between the atoms was calculated. Each cell was relaxed again after the Au had been pushed 0.3 Å off its place, so that no symmetry could hold it. That gained no more than 0.02 eV. A lower form may still have been missed. Zero-point motion and the entropy of vibrations are left out."]}, "run_times": {"this_property": ["Choice of a supercell: 2 s on 16 vCPUs (Intel Xeon).", "r²SCAN single point, 17 runs: from 39 s (19 atoms, 384 k-points) to 4.4 min (76 atoms, 96 k-points) on 16 vCPUs (AMD EPYC), summing to 54 min.", "r²SCAN relaxation in a fixed cell, 42 runs (76 atoms, 12 k-points): from 36 s (4 steps) to 1.9 min (8 steps) on 16 vCPUs, summing to 44 min.", "Together these used 26 vCPU-hours.", "Its runs, timed or not, include those on the perfect crystal, but not any shared ones behind its elements' energies and its competing phases."]}}